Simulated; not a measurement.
{"formula": "MgCdTe2", "space_group": "Pmc2_1", "property": "barrier to an ion's migration", "of": {"ion": "Mg", "charge": 2, "mechanism": "interstitial", "path": "the easiest"}, "method": {"name": "r²SCAN+rVV10 in a supercell, on paths from nudged elastic bands in the learned potential PET-MAD", "program": "The DFT code, with UPET 0.3.1 and ASE 3.30 for the paths", "known_error": "For insulators' own interstitials we have compared only four barriers with measurements, and plain r²SCAN was 0.2 to 0.4 eV too low for F in three fluorites, and 0.06 for Ag in AgBr."}, "notes": ["The barrier is the least energy, above the lowest form of one isolated interstitial, at which the hops that were found join into an endless path. The energy to make the interstitial, its binding to other defects, and zero-point motion are left out.", "The supercell has 48 atoms and repeats every 10.9 Å, with the crystal's lattice held. The interstitial is made by adding Mg²⁺, against a uniform background charge, so no polaron goes with it.", "The potential's own figures, the hops' lengths, the neighbours at the saddle and the size corrections come from structures that the learned potential PET-MAD relaxed and DFT didn't. The potential was trained on r²SCAN, and has no notion of charge.", "Each energy has its own size correction, for the strain between the defect and its periodic copies, which the potential finds in a cell of 288 atoms.", "DFT starts each form from the potential's structure, and can relax it into another, so two forms with one energy in DFT may have become the same.", "The search follows a limited number of forms and hops, and can miss a lower path.", "Fixed settings of the search for hops, unless a run says otherwise: BFGS relaxes the defect's forms to 0.015 eV/Å or for 150 steps, whichever comes first. Each hop is first relaxed halfway along, in up to 5 of the roomiest ways past the atoms in between. Only hops that may bear on a barrier, and a few more, get a band, by one of those ways. Another way gets one only if its middle lies below that band's top, so a lower way can be missed. A band starts with 5 to 9 images between its ends, and has springs of 1 eV/Å² and the improved tangent. FIRE moves it to 0.3 eV/Å or for 25 steps, and then, with its top image climbing and looser limits for the others, to 0.04 eV/Å or for 80 steps. A band that passes a resting place is split there. A top image that hasn't settled is then moved on its own, by BFGS. A hop is given up if its ends relax to other places, if over 0.12 eV/Å is left on its top image, or if an atom jumps over 2.2 Å between images. In a larger cell BFGS relaxes each form and saddle to 0.01 eV/Å or for 110 steps, with a saddle kept from moving along its unstable mode, or along its band if none is found. It counts as lost there if its fastest atom's distance to one of its 4 nearest neighbours changes by over 0.3 Å. Any band still running 120 minutes into the search is stopped, and so is any relaxation at 180 minutes.", "Fixed settings of the denser bands in PET-MAD: up to 12 hops that still have no saddle, and may decide the easiest path or the barrier that was asked for, get such bands from two starts, and keep the lower. Those have 7 to 35 images between their ends, whatever number the run has set, and springs of 5 eV/Å². FIRE moves them whole for up to 250 steps, and only then do their top images climb, by BFGS. They are given up 220 minutes into the search, and in this potential the search's other two limits on time are 180 minutes longer than usual.", "Fixed settings of DFT's correction of a hop: it takes up to 10 quasi-Newton steps, which start from the potential's force constants and move no atom over 0.2 Å. They end once the next is predicted to change the energy by under 0.02 eV, or 0.06 after the last that is allowed, and that change is added. A saddle whose first forces reach 0.15 eV/Å (rms) is also tested by a step off it, if any step is left.", "The values leave out spin–orbit coupling.", "The remaining notes are on the crystal's structure and ground state.", "The gap in r²SCAN+rVV10 is typically 20 to 30% too narrow, by our tests.", "With spin–orbit coupling a gap in r²SCAN+rVV10 is usually too narrow, so it needn't be nearer the real one than the gap without."], "caution": "Some of these results are doubtful; see the notes after them.", "values": {"barrier_eV": 0.42, "path_crosses_the_crystal": "along a", "hops_calculated_in_DFT": [{"between": "form B and form D", "length_Å": 1.55, "direction": "in the bc plane", "saddle_above_the_lowest_form_eV": 0.21}, {"between": "form B and form C", "length_Å": 2.66, "saddle_above_the_lowest_form_eV": 0.42}, {"between": "form B and form B", "length_Å": 3.75, "direction": "along c", "saddle_above_the_lowest_form_eV": 0.43}, {"between": "form B and form D", "atoms_move_in_step": false, "atoms_move_by_Å": [2.91, 2.46], "saddle_above_the_lowest_form_eV": 0.46}, {"between": "form B and form A", "atoms_move_in_step": false, "atoms_move_by_Å": [3.65, 2.96], "saddle_above_the_lowest_form_eV": 0.47}, {"between": "form A and form A", "length_Å": 3.75, "direction": "along c", "saddle_above_the_lowest_form_eV": 0.49}, {"between": "form A and form A", "atoms_move_by_Å": [2.97, 2.96], "saddle_above_the_lowest_form_eV": 0.58}], "energy_above_the_lowest_form_eV": {"form B": 0.0, "form A": 0.01}, "neighbours_of_the_moving_ion": {"at_the_limiting_saddle": "3 Te at 2.69 to 2.73 Å and 2 Cd at 3.02 to 3.06 Å", "nearest_other_atom_there": "Mg at 3.10 Å", "nearest_Te_there_had_they_not_moved": "2.64 to 2.70 Å"}, "size_correction_in_the_barrier_eV": -0.03, "by_the_learned_potential_alone": {"barrier_eV": 0.48, "energies_along_the_limiting_hop_without_size_correction_eV": [0.08, 0.19, 0.38, 0.52, 0.47, 0.28, 0.16], "limiting_hop_bows_by_Å": 0.0}}, "structure": {"cell": {"a": 4.588, "b": 7.908, "c": 7.498}, "sites": [["Mg", "2a", 0, 0.1665, 0], ["Cd", "2b", 0.5, 0.3332, 0.4986], ["Te", "2a", 0, 0.1639, 0.6283], ["Te", "2b", 0.5, 0.3293, 0.1211]], "relaxed_in": "r²SCAN+rVV10", "starting_structure": "a calculated one from the Alexandria database"}, "ground_state": {"method": "r²SCAN+rVV10", "program": "dft", "energy_above_hull_meV_per_atom": 4, "magnetic_order": "none"}, "notes_on_the_results": {"notes": ["As the potential relaxes it, without DFT, the interstitial can rest in several forms. Form A is at (0.50, 0.01, 0.33), with 6 Te at 2.97 to 3.31 Å, 2 Cd at 3.17 to 3.70 Å and 4 Mg at 3.22 to 3.70 Å. Form B, which is 0.07 eV higher, is at (0.00, 0.50, 0.34), with 6 Te at 2.98 to 3.38 Å, 2 Cd at 3.21 Å and 2 Mg at 3.20 to 3.71 Å. Form C, which is 0.17 eV higher, is at (0.50, 0.66, 0.28), with 4 Te at 2.68 to 2.83 Å and 1 Cd at 2.77 Å. Form D, which is 0.27 eV higher, is a pair of Mg atoms 3.50 Å apart, in place of one on a site of Mg.", "The potential's figures are counted from its own lowest form, which it puts 0.07 eV below the one that is lowest in r²SCAN+rVV10.", "For the lowest interstitial, the limiting saddle, the other form and the other saddles, DFT's energy is that of a structure which the potential relaxed and DFT didn't, since DFT's forces on it were already small.", "On the potential's interstitial and saddle, r²SCAN+rVV10 found forces of 0.05 eV/Å (rms), for which the change from relaxing, under 0.02 eV, was only estimated.", "Of 40 candidate hops, the potential has a finished band for 37. The search dropped 2 of the 40 beforehand, for lying over about 5 eV halfway or for sliding to another resting place. With no correction for the cell's size, it has the limiting hop's top at 0.52 eV. The lowest hops that this calculation left to the potential are one from form A to form C, of 2.75 Å in the bc plane, with its top at 0.56 eV; one from form A to form A, in which 2 atoms move, but not in step, by 3.60 and 2.96 Å, at 0.66 eV; one from form B to form A, in which 2 atoms move, but not in step, by 3.60 and 2.90 Å, at 0.66 eV. Those with no finished band include one from form A to form D, in which 2 atoms move, by 2.73 and 2.46 Å, whose roughly relaxed middle lies at 0.82 eV.", "By the potential alone, on structures that it relaxed and with its size corrections, joining hops into one network in the ac plane takes 0.06 eV more than its own easiest path.", "Joining hops into one network in all three directions takes 0.49 eV, by a calculation that rests partly on structures which only the potential relaxed.", "In the supercell the potential has 0.52 eV for the saddle that limits its own easiest path, and on the same structures, with no atom moved, a second potential, PET-OMat, has 0.70 eV."]}, "run_times": {"this_property": ["The learned potential PET-MAD, relaxations and nudged elastic bands for an interstitial's hops, then single points of the smaller cell in PET-OMat (49 atoms, at least 37 paths, minima and saddles relaxed again with 289 atoms): 65 min on 16 vCPUs (Intel Xeon).", "The learned potential PET-MAD, finite-difference Hessian to precondition DFT's steps, 9 runs (49 atoms): 27 to 36 s each on 4 vCPUs, summing to 4.7 min.", "r²SCAN+rVV10 single point, 3 runs (49 atoms, 1 k-point, charged cell): 32 to 36 s each on 4 vCPUs (AMD EPYC), summing to 1.7 min.", "r²SCAN+rVV10 single point, 6 runs (49 atoms, 1 k-point, charged cell): 33 to 40 s each on 4 vCPUs (AMD EPYC), summing to 3.6 min.", "Together these used 18 vCPU-hours."]}}